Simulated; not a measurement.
{"series": "Capture at the levels of Na_Zn–S_O in wurtzite ZnO", "what_changes": "the charge", "about": "These values are gathered from the members' own records, and the series may have further members that aren't given here. A pair of members is compared in the methods that have both. The methods disagree on it if two put it in opposite orders, each by more than any stated margin, and it's otherwise too close to tell if one is within that margin. Signs are counted likewise. A percentage is null where the mean size is within the margin. Agreement between methods doesn't show that they're right.", "quantities": [{"quantity": "the level above the valence band, in eV", "methods_and_checks": ["DFT, in supercells of 120 to 224 sites, with the screened hybrid HSE06, r²SCAN with 1/ε∞ of exact exchange (DD-r²SCAN), the middle-range hybrid HISS and plain r²SCAN. Each has its own band edges and its own curves, along the line between the two charges' minima. A small v is a vacancy. HSE06's levels passed their lab check, missing 55 measured ones, mostly in Si, Ge and GaN, by 0.13 eV on average (10% of the gap), while HISS's and r²SCAN's failed it. HSE06's differences within a host missed by 0.14 eV, nearly their own mean size, its only three in oxides were about 0.4 eV too shallow, and no gate oxide or silicon nitride was checked."], "members": [{"member": "(+2/+1)", "note": "+2 is never the stable charge. Its own record has further notes. In Na_Zn–S_O(+2), Na has left its site. In Na_Zn–S_O(+1), Na has left its site. It's outside the gap in r²SCAN.", "HSE06": 0.29, "DD-r²SCAN": 0.7, "HISS": 0.7}, {"member": "(+1/0)", "note": "0 is never the stable charge. Its own record has further notes. In Na_Zn–S_O(+1), Na has left its site.", "HSE06": 1.24, "DD-r²SCAN": 1.49, "HISS": 1.69}, {"member": "(0/-1)", "note": "0 is never the stable charge. Its own record has further notes.", "HSE06": 0.68, "DD-r²SCAN": 1.1, "HISS": 1.13}]}, {"quantity": "the mean of the two charges' relaxation energies, in eV", "methods_and_checks": ["DFT, in supercells of 120 to 224 sites, with the screened hybrid HSE06, r²SCAN with 1/ε∞ of exact exchange (DD-r²SCAN), the middle-range hybrid HISS and plain r²SCAN. Each has its own band edges and its own curves, along the line between the two charges' minima. A small v is a vacancy. These missed their lab check: 20 in HSE06, mostly in GaN, were too large by 0.17 eV on average (53% of their mean), as an offset and not a factor, though changes within a host were good to 28%."], "members": [{"member": "(+2/+1)", "note": "+2 is never the stable charge. Its own record has further notes. In Na_Zn–S_O(+2), Na has left its site. In Na_Zn–S_O(+1), Na has left its site. HSE06's and r²SCAN's rest on an extended curve.", "HSE06": 0.88, "DD-r²SCAN": 0.94, "HISS": 1.04}, {"member": "(+1/0)", "note": "0 is never the stable charge. Its own record has further notes. In Na_Zn–S_O(+1), Na has left its site. HSE06's, DD-r²SCAN's and HISS's rest on an extended curve. In HSE06 the relaxation energy of Na_Zn–S_O(+1) is from a calculated point that the curves leave out, where the carrier has partly spread.", "HSE06": 2.24, "DD-r²SCAN": 2.41, "HISS": 2.83}, {"member": "(0/-1)", "note": "0 is never the stable charge. Its own record has further notes.", "HSE06": 0.55, "HISS": 0.72}]}, {"quantity": "the classical barrier to capturing an electron, in eV, where the level is in the gap and the curves give one under 2.5", "methods_and_checks": ["DFT, in supercells of 120 to 224 sites, with the screened hybrid HSE06, r²SCAN with 1/ε∞ of exact exchange (DD-r²SCAN), the middle-range hybrid HISS and plain r²SCAN. Each has its own band edges and its own curves, along the line between the two charges' minima. A small v is a vacancy. These missed their lab check: half of 16 in HSE06 were 0.12 to 2.3 eV where the measured activation energy is under 0.09, so a high one doesn't show that the real capture is slow."], "members": [{"member": "(+2/+1)", "note": "+2 is never the stable charge. Its own record has further notes. In Na_Zn–S_O(+2), Na has left its site. In Na_Zn–S_O(+1), Na has left its site."}, {"member": "(+1/0)", "note": "0 is never the stable charge. Its own record has further notes. In Na_Zn–S_O(+1), Na has left its site. HSE06's is 0.3 to 0.4, by where the extension begins. DD-r²SCAN's rests on an extended curve."}, {"member": "(0/-1)", "note": "0 is never the stable charge. Its own record has further notes."}]}, {"quantity": "the classical barrier to capturing a hole, in eV, where the level is in the gap and the curves give one under 2.5", "methods_and_checks": ["DFT, in supercells of 120 to 224 sites, with the screened hybrid HSE06, r²SCAN with 1/ε∞ of exact exchange (DD-r²SCAN), the middle-range hybrid HISS and plain r²SCAN. Each has its own band edges and its own curves, along the line between the two charges' minima. A small v is a vacancy. These missed their lab check: half of 16 in HSE06 were 0.12 to 2.3 eV where the measured activation energy is under 0.09, so a high one doesn't show that the real capture is slow."], "members": [{"member": "(+2/+1)", "note": "+2 is never the stable charge. Its own record has further notes. In Na_Zn–S_O(+2), Na has left its site. In Na_Zn–S_O(+1), Na has left its site.", "DD-r²SCAN": 0.01, "HISS": 0.02}, {"member": "(+1/0)", "note": "0 is never the stable charge. Its own record has further notes. In Na_Zn–S_O(+1), Na has left its site. DD-r²SCAN's rests on an extended curve."}, {"member": "(0/-1)", "note": "0 is never the stable charge. Its own record has further notes. HSE06's, DD-r²SCAN's and HISS's rest on an extended curve.", "HSE06": 0.03, "HISS": 0.09}]}]}